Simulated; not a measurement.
{"formula": "Sc3Ni2Zn9", "space_group": "Immm", "property": "Bader charges", "method": {"name": "r²SCAN, with Bader's analysis of the density", "program": "our DFT code", "known_error": "In our tests on over 100 crystals, our DFT code's and VASP's mean charges of an element differed by 0.01 e in the median, and by about 0.3 e at most, in perchlorates, where our DFT code's match a calculation with all the electrons."}, "notes": ["Sites are numbered by element in the order of the structure's list, and are given only where an element's atoms differ by 0.05 e or more.", "A Bader charge is not an oxidation state: in a salt it's usually smaller, and in an alloy it also counts how the atoms share the space.", "Our own script averages the atoms' charges, and gives any maximum of the density on a bond between two like atoms of a non-metal or metalloid to those atoms.", "Electrons between the atoms, as in an electride, count as an atom's unless the density has a maximum there."], "values": {"mean_charges_e": {"Sc": 1.54, "Ni": -0.59, "Zn": -0.38}, "charges_of_unlike_sites_e": {"Sc1": 1.5, "Sc2": 1.56, "Zn1": -0.13, "Zn2": -0.31, "Zn3": -0.51}, "mean_basin_volumes_Å3": {"Sc": 11.7, "Ni": 14.6, "Zn": 16.6}}, "structure": {"cell": {"a": 4.198, "b": 9.111, "c": 11.178}, "sites": [["Sc", "2a", 0, 0, 0], ["Sc", "4i", 0, 0, 0.2977], ["Ni", "4h", 0, 0.153, 0.5], ["Zn", "2d", 0.5, 0, 0.5], ["Zn", "8l", 0, 0.2774, 0.1313], ["Zn", "8l", 0, 0.3644, 0.3582]], "relaxed_in": "r²SCAN", "starting_structure": "a calculated one from the Alexandria database"}, "ground_state": {"method": "r²SCAN", "program": "our DFT code", "energy_above_hull_meV_per_atom": 34, "magnetic_order": "none"}, "run_times": {"this_property": ["Our DFT code, r²SCAN single point with Bader charges (14 atoms, 432 k-points): 22 s on 16 vCPUs (AMD EPYC)."]}}